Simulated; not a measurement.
{"formula": "Sm2Ti2O7", "space_group": "Fd-3m", "property": "elastic stiffness", "method": {"name": "r²SCAN, from the stresses under strains of about 1% with the atoms relaxed, at 0 K", "program": "our DFT code", "known_error": "In our tests of r²SCAN on semiconductors and insulators without moments, the bulk modulus was typically 6% from the measured one (167 crystals), and the shear modulus 4%, mostly too high (57)."}, "notes": ["The constants are the independent ones, in Voigt's notation.", "The first three moduli are a polycrystal's, as Hill's means of Reuss's and Voigt's bounds, and they give the sound speeds and the Debye temperature. The hydrostatic bulk modulus is a single crystal's, in the limit of zero pressure. The minimum conductivity is Cahill's estimate of what vibrations alone would carry in the same solid fully disordered, at high temperature, and isn't the crystal's.", "An elastically stable crystal can still have unstable vibrations.", "With 4f held in the core, any softening from those electrons' order or their response to a strain is left out. In our tests on 19 such crystals of trivalent lanthanides, eight of them elements, the bulk modulus was typically 4% from the measured one.", "The remaining notes are on the crystal's structure and ground state.", "A real form can lie above another if it is made at high pressure or temperature. DFT can also misrank two forms, as r²SCAN puts rutile above anatase, and hcp Co above bcc.", "Sm is calculated as trivalent, with its 4f electrons held in the core, so their moment and levels are left out. Its PAW file is pslibrary's, regenerated with an added f projector that was set by agreement with VASP.", "Sm's empty 4f level may really lie below the conduction band, and narrow the gap.", "The gap in r²SCAN is usually too narrow, unless a real 4f level lies inside it."], "structure": {"origin_choice": 2, "cell": {"a": 10.231}, "sites": [["Sm", "16c", 0, 0, 0], ["Ti", "16d", 0.5, 0.5, 0.5], ["O", "8a", 0.125, 0.125, 0.125], ["O", "48f", 0.4235, 0.125, 0.125]], "relaxed_in": "r²SCAN", "starting_structure": "a calculated one from the Materials Project"}, "values": {"bulk_modulus_GPa": 202, "shear_modulus_GPa": 107, "young_modulus_GPa": 274, "poisson_ratio": 0.27, "elastically_stable": true, "elastic_constants_GPa": {"C11": 346, "C12": 131, "C44": 107}, "density_g_per_cm3": 6.31, "hydrostatic_bulk_modulus_GPa": 202, "bulk_modulus_bounds_GPa": [202, 202], "shear_modulus_bounds_GPa": [107, 107], "universal_anisotropy_index": 0.0, "bulk_over_shear_modulus": 1.88, "young_moduli_along_x_y_z_GPa": [274, 274, 274], "linear_compressibilities_along_x_y_z_per_TPa": [1.65, 1.65, 1.65], "longitudinal_sound_speed_km_per_s": 7.4, "transverse_sound_speed_km_per_s": 4.12, "mean_sound_speed_km_per_s": 4.59, "debye_temperature_K": 594, "minimum_lattice_thermal_conductivity_W_per_m_K": 1.6}, "measured": ["Measured: bulk modulus 185.4 GPa (pyrochlore, single crystal, single-crystal high-pressure XRD)."], "ground_state": {"method": "r²SCAN", "program": "our DFT code", "energy_above_hull_meV_per_atom": 28, "magnetic_order_without_4f_moments": "none"}, "notes_on_the_results": {"notes": ["The remaining notes are on the crystal's structure and ground state.", "The crystal lies 28 meV per atom above another structure of this formula, one built by analogy with a form of Tm₂Ti₂O₇, in space group P2_1."]}, "run_times": {"this_property": ["Our DFT code, r²SCAN relaxation in a fixed cell for the elastic constants, 2 runs (22 atoms, 4×4×4 k-mesh, 3 steps): 25 to 52 s each on 4 vCPUs (Intel Xeon)."]}}